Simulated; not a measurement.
{"material": "amorphous Si₅₂Al₂₀Na₁₆B₁₂ oxide", "nominal_atomic_percent": {"Al": 7.69, "B": 4.62, "Na": 6.15, "O": 61.54, "Si": 20.0}, "how_its_cells_were_made": "The learned potential PET-MAD-S 1.6 cooled 6 melts of about 100 atoms (starting temperature 4000 to 4500 K) at 110 to 120 K/ps, with its pressure corrected to DFT's, to 45% of their starting temperature, and then to 300 K in a few ps. VASP, in r²SCAN+rVV10 without spin, then relaxed each glass's atoms and volume at 0 K. Springs kept the hot anions from pairing. So fast a quench leaves more disorder than a real glass has, and the composition may really crystallise or unmix.", "cell": "Number 5 of 6. One cell's values scatter about the glass's.", "atoms_in_the_cell": {"Al": 7, "B": 5, "Na": 6, "O": 61, "Si": 20}, "structure": {"method": "A learned potential's quench, last relaxed in r²SCAN+rVV10 by our DFT code.", "cubic_cell_side_angstrom": 11.3, "positions_angstrom": {"Al": [[7.19, 3.49, 3.93], [0.17, 7.62, 11.06], [0.52, 0.12, 4.94], [2.09, 3.45, 10.01], [3.39, 10.42, 5.18], [4.71, 8.07, 3.98], [8.41, 3.98, 6.46]], "B": [[0.4, 1.31, 9.37], [2.77, 1.37, 3.93], [1.25, 8.85, 5.83], [4.76, 2.1, 2.85], [0.43, 4.85, 0.72]], "Na": [[1.12, 2.43, 1.89], [4.82, 5.2, 3.11], [0.15, 4.36, 6.12], [5.42, 1.96, 6.07], [0.2, 6.72, 3.19], [4.23, 9.87, 1.54]], "O": [[5.44, 0.76, 10.75], [5.3, 9.41, 8.93], [5.53, 2.99, 3.5], [3.37, 2.16, 2.96], [3.24, 2.2, 10.45], [9.77, 7.95, 11.25], [1.64, 10.18, 5.58], [8.04, 9.93, 4.09], [8.51, 3.27, 2.79], [3.55, 0.87, 4.94], [8.78, 0.53, 6.68], [7.37, 2.93, 5.55], [10.66, 10.32, 4.33], [1.09, 9.15, 0.11], [7.66, 1.15, 0.71], [8.19, 10.72, 8.89], [10.46, 0.88, 8.66], [0.88, 0.36, 10.22], [2.67, 6.23, 6.87], [0.83, 2.53, 9.14], [9.36, 5.8, 2.85], [7.92, 9.32, 6.62], [6.02, 3.14, 0.6], [2.67, 4.71, 9.01], [9.33, 4.99, 5.34], [3.17, 10.82, 10.92], [11.29, 1.22, 6.16], [3.87, 6.64, 4.53], [6.46, 7.02, 8.92], [10.52, 9.58, 8.91], [0.48, 6.21, 0.77], [0.48, 8.53, 6.9], [6.23, 11.28, 7.26], [7.6, 5.06, 7.51], [7.06, 5.28, 3.98], [5.37, 8.06, 11.1], [3.84, 9.56, 3.78], [3.84, 7.14, 9.09], [1.81, 9.62, 8.91], [9.68, 3.03, 7.23], [5.28, 1.11, 2.02], [1.38, 4.04, 0.19], [7.54, 7.39, 1.33], [9.43, 0.04, 2.29], [7.95, 9.8, 0.77], [1.5, 5.31, 4.61], [8.56, 7.45, 4.8], [5.74, 5.63, 0.83], [5.1, 7.67, 2.32], [4.09, 9.9, 6.64], [9.67, 8.72, 2.43], [10.7, 4.12, 1.39], [4.05, 0.44, 8.58], [6.56, 4.57, 9.83], [6.09, 8.34, 4.98], [0.49, 7.35, 9.35], [9.74, 11.28, 10.95], [8.24, 4.68, 0.6], [1.68, 7.88, 5.0], [1.45, 1.07, 3.78], [4.96, 5.17, 7.79]], "Si": [[9.7, 10.82, 9.42], [3.5, 5.8, 8.19], [0.53, 8.68, 8.5], [7.76, 10.75, 7.32], [8.52, 5.91, 4.28], [6.43, 5.45, 8.46], [6.12, 1.55, 0.68], [7.6, 8.72, 5.12], [8.67, 11.23, 0.87], [1.71, 10.25, 10.42], [9.46, 10.08, 3.33], [8.77, 8.39, 1.09], [2.44, 6.4, 5.25], [6.7, 4.52, 0.11], [9.18, 4.45, 1.92], [5.22, 7.9, 9.48], [3.93, 0.8, 10.16], [5.96, 7.23, 1.07], [10.02, 1.49, 7.07], [4.87, 10.53, 7.85]]}}, "density": {"method": "The volume that VASP's r²SCAN+rVV10 gave after the learned potential's quench.", "known_error": "It was 4% from the measured density (root mean square) in 45 oxide glasses and dense films.", "g_per_cm3": 2.21}, "thermal_conductivity": {"method": "Calculated by the harmonic theory of Allen and Feldman, in r²SCAN+rVV10 without spin, by our plane-wave PAW DFT code. That relaxed the cell's atoms again at its volume, to 0.003 eV/Å, and found its force constants by perturbation theory, at 500 eV and Γ. They were interpolated to 4×4×4 wavevectors, with the long-ranged forces of the Born charges. A mode's diffusivity sums its couplings to the others by the heat flux, and we gave that sum's delta function a Gaussian's standard deviation of 1.5 meV, which is four spacings of the lower half of the modes. The modes have Bose–Einstein statistics, and the structure is frozen at every temperature. Anharmonicity, the long free paths of sound waves, any electrons' heat and a film's interfaces are left out.", "known_error": "It usually reads low, and it failed its check on films. For about 55 bulk oxide glasses at room temperature, it gave a median 0.8 of the measured value, and 0.65 to 1.1 for eight in ten. About a quarter of those were measured as diffusivities, which we multiplied by our own heat capacities. For 19 oxide and nitride films the median was 0.8 too, but that range was 0.5 to 1.6, and it predicted the changes between one laboratory's films no better than assuming none. In–Zn and In–Ga–Zn oxides read 0.45 to 0.75, and no oxide of Hf or Zr could be checked. Other temperatures are nearly unchecked, and the cold values can be much lower still, as Si₃N₄'s was at 100 K.", "at_300_k_w_per_m_k": 0.826, "along_x_y_and_z_at_300_k_w_per_m_k": [0.816, 0.745, 0.917], "by_temperature_w_per_m_k": {"100 K": 0.433, "150 K": 0.588, "200 K": 0.694, "250 K": 0.769, "300 K": 0.826, "400 K": 0.903, "500 K": 0.951, "600 K": 0.983}}, "dielectric_response": {"method": "Perturbation theory in r²SCAN+rVV10 by our DFT code, on a shifted 2×2×2 mesh, with the ions' part from the harmonic modes at Γ. One soft mode can dominate that part in a cell.", "known_error": "These weren't themselves checked against measurements. In 356 oxide cells both constants were a median 2% above those of a method in VASP, whose static constant erred by about 25% against measured oxides. That one was 1.6 to 1.8 times too high for five of nine films with much La or Zr, and only 0.4 to 0.6 of the four highest measured constants, those of Nb₂O₅, SrTa₂O₆, LaLuO₃ and a bismuth borate.", "electronic_dielectric_constant": 2.16, "static_dielectric_constant": 4.95, "mean_born_charges_e": {"Al": 2.59, "B": 2.13, "Na": 1.1, "O": -1.59, "Si": 3.09}}, "run_times": ["r²SCAN+rVV10 relaxation, perturbation theory with a field and Allen–Feldman sums in our DFT code (99 atoms): 407 s on 16 vCPUs (AMD EPYC)."]}